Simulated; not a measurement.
{"subject": "Diffusion of H along the Σ11 (332)[1-10] symmetric tilt boundary of Cu (fcc)", "series": ["Solutes and the host's own atoms diffusing along the Σ11 (332)[1-10] symmetric tilt boundary of Cu (fcc), in which the moving element changes", "Diffusion of H along grain boundaries of Cu (fcc), in which the boundary changes", "Diffusion of H along the Σ11 (332)[1-10] symmetric tilt boundary of metals, in which the host changes"], "method": "Plane-wave PAW r²SCAN, at a cutoff of 510 eV, with no spin–orbit coupling, zero-point energy, tunnelling or entropy. The periodic cell has 248 sites and one defect, 10.1 Å from its images. Its size is fixed, as are the atoms at its second boundary, 12.1 Å away. The perfect crystal's cell has 108 sites, and meshes that are about as dense. A learned potential proposed the defect's forms and the hops between them, some of several atoms at once, within about 4.5 Å of the boundary. An optimiser of ours then relaxed on r²SCAN's forces the forms that might be lowest, and the forms and saddles of the lowest routes, aiming at 0.03 eV/Å, on 4 k-points and with a Gaussian smearing of 0.25 eV. Those runs had no spin. Hops in which atoms pass from site to site in a ring round the cell were left out. Each relaxed hop was traced from end to end, in steps that move no atom by more than about 0.7 Å, so a short one may have no points but its ends and its top. No frequencies were calculated. Each energy is a single point on 21 k-points, with a search for lower electronic states, extrapolated from a smearing of 0.15 eV. There the program solves a few k-points and interpolates to the rest, and the search's trials take a coarser mesh. The other methods are such single points on r²SCAN's deciding structures, on 21 k-points, scaled to their own volume of Cu: PBEsol (480 eV, lengths × 0.9964) and RPBE (480 eV, lengths × 1.0269). Lengths, charges and moments are r²SCAN's. A route is a chain of hops that carries H on without end, at least partly along the named direction, and its migration barrier is its highest point over that defect's lowest form. Each activation energy counts from the lowest state in its own cell, so where the boundary binds the mover it can have a higher one than the crystal and still carry more. An activation energy adds the cost of forming that defect from the lowest state of H in the same cell, with the host's atoms taken from or given to the perfect crystal. H was made to travel only as an interstitial.", "known_errors": "In random cases without a gap, a second search, twice as hard and on another potential, changed the easiest direction's value by 0.03 eV on average (2% of the mean value), and by over 0.1 eV in 4 of 32, and the other direction's by 0.02 eV on average (1% of the mean value), and by over 0.1 eV in 3 of 32. In tests, mostly of metals' grain boundaries, a new search in a cell of about twice the area changed the easiest direction's value by 0.15 eV on average (8% of the mean value), and by over 0.1 eV in 7 of 12, and the other direction's by 0.13 eV on average (6% of the mean value), and by over 0.1 eV in 3 of 11. One ordered boundary or interface at 0 K isn't a real one, which is more disordered and has many routes.", "lab_check": "This sort missed its lab check, of activation energies in metals. Differences between guests in one metal were off by 0.41 eV, or 148% of their measured size. Differences between metals' self-diffusion were off by 0.50 eV, or 54% of their measured size. Most guests' measurements are of the triple product, which includes segregation, and were compared with the route's top over the guest in the perfect crystal. The median of three of our higher-energy boundaries stood for a polycrystal. Each was taken in its easiest direction, though a real polycrystal needs the harder ones too.", "clean_boundary": {"method": "r²SCAN", "crystal": "fcc", "sigma": 11, "disorientation_deg": 50.48, "energy_J_m2": 0.771, "excess_volume_A": 0.24, "work_of_separation_J_m2": 2.65, "roomiest_hole_radius_A": 2.02, "roomiest_hole_radius_in_the_bulk_A": 1.79, "repeat_in_coincidence_cells": 1, "found_by": "A search of 1,352 trials on interatomic potentials, ranked by the learned PET-MAD, varied the grains' slide, the boundary's number of atoms and its repeat, at the crystal's composition. r²SCAN relaxed the lowest candidates, and this is the lowest of those that ended soundly, or the simplest that ties with it."}, "in_the_perfect_crystal": [{"defect": "H on a site", "searched": {"PET-MAD": {"starts": 5, "forms": 1}, "r²SCAN": {"forms": 1}}, "forms": [{"form": "A", "H": {"neighbours_A": {"Cu": [1.69, 1.69, 1.69]}, "next_atom_beyond_those_A": 2.79, "Voronoi_volume_A3": 10.0, "from_the_nearest_Cu_site_A": 1.2, "Bader_charge_e": -0.24}, "over_the_lowest_form_eV": {"r²SCAN": 0.0}}], "lowest_form_over_the_lowest_state_of_H_here_eV": {"r²SCAN": 0.96, "PBEsol": 1.08, "RPBE": 0.84}}, {"defect": "H as an interstitial", "searched": {"PET-MAD": {"starts": 23, "forms": 2, "paths": 8}, "r²SCAN": {"forms": 2, "paths": 1}}, "forms": [{"form": "A", "H": {"neighbours_A": {"Cu": [1.83, 1.83, 1.83, 1.83, 1.83, 1.83]}, "next_atom_beyond_those_A": 3.11, "Voronoi_volume_A3": 6.1, "Bader_charge_e": -0.28}, "over_the_lowest_form_eV": {"r²SCAN": 0.0}}, {"form": "B", "H": {"neighbours_A": {"Cu": [1.64, 1.64, 1.64, 1.64]}, "next_atom_beyond_those_A": 2.98, "Voronoi_volume_A3": 7.0, "Bader_charge_e": -0.3}, "over_the_lowest_form_eV": {"r²SCAN": 0.21}}], "lowest_form_over_the_lowest_state_of_H_here_eV": {"r²SCAN": 0.0, "PBEsol": 0.0, "RPBE": 0.0}, "main_hops": [{"hop": 1, "between_forms": ["A", "B"], "atoms_that_move_A": [["H", 1.54]], "H_at_the_top": {"neighbours_A": {"Cu": [1.59, 1.59, 1.59]}, "next_atom_beyond_those_A": 2.13, "Voronoi_volume_A3": 6.9, "Bader_charge_e": -0.27}, "top_over_its_two_ends_eV": {"r²SCAN": [0.36, 0.15]}, "top_over_the_lowest_form_eV": {"r²SCAN": 0.36}}], "lowest_route_in_any_direction": {"hops_in_a_repeat": 2, "repeat_A": 2.53, "highest_hop": 1, "migration_barrier_eV": {"r²SCAN": 0.36, "PBEsol": 0.4, "RPBE": 0.31}}}], "at_the_boundary": [{"defect": "H on a site", "searched": {"PET-MAD": {"starts": 27, "forms": 15}, "r²SCAN": {"forms": 3}}, "forms": [{"form": "A", "H": {"height_A": 1.09, "neighbours_A": {"Cu": [1.74, 1.74, 1.75, 1.85]}, "next_atom_beyond_those_A": 2.98, "Voronoi_volume_A3": 9.5, "from_the_nearest_Cu_site_A": 1.53, "Bader_charge_e": -0.29}, "over_the_lowest_form_eV": {"r²SCAN": 0.0}}], "lowest_form_over_the_lowest_state_of_H_here_eV": {"r²SCAN": 0.49, "PBEsol": 0.57, "RPBE": 0.42}}, {"defect": "H as an interstitial", "searched": {"PET-MAD": {"starts": 91, "forms": 39, "paths": 348}, "r²SCAN": {"forms": 10, "paths": 8, "further_tops_looked_at": 23}}, "forms": [{"form": "A", "H": {"height_A": 0.01, "neighbours_A": {"Cu": [1.7, 1.71, 1.72, 1.73]}, "next_atom_beyond_those_A": 2.88, "Voronoi_volume_A3": 8.4, "Bader_charge_e": -0.3}, "over_the_lowest_form_eV": {"r²SCAN": 0.0}}, {"form": "B", "H": {"height_A": 0.43, "neighbours_A": {"Cu": [1.71, 1.78, 1.8]}, "next_atom_beyond_those_A": 2.13, "Voronoi_volume_A3": 7.8, "Bader_charge_e": -0.26}, "over_the_lowest_form_eV": {"r²SCAN": 0.02}}, {"form": "C", "H": {"height_A": 1.17, "neighbours_A": {"Cu": [1.71, 1.71, 1.78, 1.78]}, "next_atom_beyond_those_A": 2.25, "Voronoi_volume_A3": 8.1, "Bader_charge_e": -0.27}, "over_the_lowest_form_eV": {"r²SCAN": 0.03}}, {"form": "D", "H": {"height_A": 0.33, "neighbours_A": {"Cu": [1.76, 1.77, 1.78, 1.78, 1.81]}, "next_atom_beyond_those_A": 2.73, "Voronoi_volume_A3": 7.2, "Bader_charge_e": -0.28}, "over_the_lowest_form_eV": {"r²SCAN": 0.05}}, {"form": "E", "H": {"height_A": 0.97, "neighbours_A": {"Cu": [1.71, 1.71, 1.76]}, "next_atom_beyond_those_A": 2.27, "Voronoi_volume_A3": 8.0, "Bader_charge_e": -0.25}, "over_the_lowest_form_eV": {"r²SCAN": 0.06}}, {"form": "F", "H": {"height_A": 2.49, "neighbours_A": {"Cu": [1.8, 1.8, 1.8, 1.81, 1.87, 2.06]}, "next_atom_beyond_those_A": 3.1, "Voronoi_volume_A3": 6.4, "Bader_charge_e": -0.29}, "over_the_lowest_form_eV": {"r²SCAN": 0.09}}, {"form": "G", "H": {"height_A": 2.01, "neighbours_A": {"Cu": [1.68, 1.69, 1.7, 1.7]}, "next_atom_beyond_those_A": 2.72, "Voronoi_volume_A3": 7.4, "Bader_charge_e": -0.31}, "over_the_lowest_form_eV": {"r²SCAN": 0.17}}, {"form": "H", "H": {"height_A": 2.11, "neighbours_A": {"Cu": [1.84, 1.84, 1.84, 1.85, 1.85, 1.87]}, "next_atom_beyond_those_A": 3.11, "Voronoi_volume_A3": 6.3, "Bader_charge_e": -0.27}, "over_the_lowest_form_eV": {"r²SCAN": 0.19}}, {"form": "I", "H": {"height_A": 2.97, "neighbours_A": {"Cu": [1.63, 1.64, 1.65, 1.65]}, "next_atom_beyond_those_A": 2.86, "Voronoi_volume_A3": 7.0, "Bader_charge_e": -0.31}, "over_the_lowest_form_eV": {"r²SCAN": 0.31}}], "lowest_form_over_the_lowest_state_of_H_here_eV": {"r²SCAN": 0.0, "PBEsol": 0.0, "RPBE": 0.0}, "main_hops": [{"hop": 1, "between_forms": ["A", "E"], "atoms_that_move_A": [["H", 1.71]], "H_at_the_top": {"height_A": 0.16, "neighbours_A": {"Cu": [1.67, 1.68, 1.69]}, "next_atom_beyond_those_A": 2.29, "Voronoi_volume_A3": 8.5, "Bader_charge_e": -0.26}, "top_over_its_two_ends_eV": {"r²SCAN": [0.08, 0.02]}, "top_over_the_lowest_form_eV": {"r²SCAN": 0.08}}, {"hop": 2, "between_forms": ["G", "F"], "atoms_that_move_A": [["H", 1.66]], "H_at_the_top": {"height_A": 2.14, "neighbours_A": {"Cu": [1.66, 1.66, 1.67]}, "next_atom_beyond_those_A": 2.21, "Voronoi_volume_A3": 7.6, "Bader_charge_e": -0.27}, "top_over_its_two_ends_eV": {"r²SCAN": [0.13, 0.21]}, "top_over_the_lowest_form_eV": {"r²SCAN": 0.3}}, {"hop": 3, "between_forms": ["H", "D"], "atoms_that_move_A": [["H", 1.8]], "H_at_the_top": {"height_A": 1.29, "neighbours_A": {"Cu": [1.64, 1.64, 1.64]}, "next_atom_beyond_those_A": 2.41, "Voronoi_volume_A3": 7.3, "Bader_charge_e": -0.25}, "top_over_its_two_ends_eV": {"r²SCAN": [0.17, 0.32]}, "top_over_the_lowest_form_eV": {"r²SCAN": 0.36}}, {"hop": 4, "between_forms": ["I", "F"], "atoms_that_move_A": [["H", 1.58]], "H_at_the_top": {"height_A": 2.83, "neighbours_A": {"Cu": [1.59, 1.59, 1.6]}, "next_atom_beyond_those_A": 2.13, "Voronoi_volume_A3": 7.0, "Bader_charge_e": -0.28}, "top_over_its_two_ends_eV": {"r²SCAN": [0.15, 0.37]}, "top_over_the_lowest_form_eV": {"r²SCAN": 0.46}}, {"hop": 5, "between_forms": ["H", "I"], "atoms_that_move_A": [["H", 1.67]], "H_at_the_top": {"height_A": 2.6, "neighbours_A": {"Cu": [1.58, 1.58, 1.59]}, "next_atom_beyond_those_A": 2.19, "Voronoi_volume_A3": 7.0, "Bader_charge_e": -0.28}, "top_over_its_two_ends_eV": {"r²SCAN": [0.34, 0.22]}, "top_over_the_lowest_form_eV": {"r²SCAN": 0.53}}], "lowest_route_along_[1-10]": {"hops_in_a_repeat": 2, "repeat_A": {"[1-10]": 2.53, "[11-3]": 0.0}, "highest_hop": 1, "migration_barrier_eV": {"r²SCAN": 0.08, "PBEsol": 0.11, "RPBE": 0.07}}, "lowest_route_along_[11-3]": {"hops_in_a_repeat": 14, "repeat_A": {"[1-10]": 5.06, "[11-3]": 11.86}, "highest_hop": 5, "migration_barrier_eV": {"r²SCAN": 0.53, "PBEsol": 0.56, "RPBE": 0.44}}}], "result": {"in the perfect crystal": {"carried_in_r²SCAN_by": "H as an interstitial", "activation_energy_eV": {"r²SCAN": 0.36, "PBEsol": 0.4, "RPBE": 0.31}}, "along [1-10]": {"carried_in_r²SCAN_by": "H as an interstitial", "activation_energy_eV": {"r²SCAN": 0.08, "PBEsol": 0.11, "RPBE": 0.07}}, "along [11-3]": {"carried_in_r²SCAN_by": "H as an interstitial", "activation_energy_eV": {"r²SCAN": 0.53, "PBEsol": 0.56, "RPBE": 0.44}}, "segregation_energy_eV_negative_if_bound": {"r²SCAN": -0.18, "PBEsol": -0.17, "RPBE": -0.13}, "easiest_top_over_the_lowest_state_in_the_perfect_crystal_eV": {"r²SCAN": -0.1, "PBEsol": -0.06, "RPBE": -0.06}, "easiest_direction_less_the_perfect_crystal_eV": {"r²SCAN": -0.28, "PBEsol": -0.29, "RPBE": -0.24}, "agreement": "The methods agree on the sign. In r²SCAN, PBEsol and RPBE the activation energy is lower along the boundary. They span 0.05 eV, or 17% of the largest.", "with_the_segregation_energy_counted": {"about": "That difference plus the segregation energy is the change in the activation energy of the flux of H, while it's dilute and in equilibrium with the perfect crystal. A strongly bound one soon fills its sites, and then gains less.", "easiest_direction_less_the_perfect_crystal_eV": {"r²SCAN": -0.46, "PBEsol": -0.46, "RPBE": -0.37}, "agreement": "The methods agree on the sign. In r²SCAN, PBEsol and RPBE that flux has a lower activation energy along the boundary. They span 0.09 eV, or 20% of the largest."}, "log10_rates": {"about": "The common logarithm of (kT/h) exp(−E/kT), per second, with that activation energy as E. The prefactor is assumed, and entropies and correlation are left out, so it may be off by a few powers of ten.", "at_100_C": {"easiest direction": {"r²SCAN": 11.8, "PBEsol": 11.4, "RPBE": 11.9, "spread": 0.5}, "perfect crystal": {"r²SCAN": 8.0, "PBEsol": 7.5, "RPBE": 8.7, "spread": 1.2}}, "at_400_C": {"easiest direction": {"r²SCAN": 12.5, "PBEsol": 12.3, "RPBE": 12.6, "spread": 0.3}, "perfect crystal": {"r²SCAN": 10.5, "PBEsol": 10.2, "RPBE": 10.8, "spread": 0.6}}}}, "structures": {"of": "H as an interstitial, at the boundary, relaxed in r²SCAN", "cell_A": [[10.1135, 0.0, 0.0], [5.0567, 11.8591, 0.0], [0.0, 0.0, 24.1077]], "boundary_at_z_A": 12.05, "symbols": "Cu Cu Cu Cu Cu Cu Cu Cu Cu Cu Cu Cu Cu Cu Cu Cu Cu Cu Cu Cu Cu Cu Cu Cu Cu Cu Cu Cu Cu Cu Cu Cu Cu Cu Cu Cu Cu Cu Cu Cu Cu Cu Cu Cu Cu Cu Cu Cu Cu Cu Cu Cu Cu Cu Cu Cu Cu Cu Cu Cu Cu Cu Cu Cu Cu Cu Cu Cu Cu Cu Cu Cu Cu Cu Cu Cu Cu Cu Cu Cu Cu Cu Cu Cu Cu Cu Cu Cu Cu Cu Cu Cu Cu Cu Cu Cu Cu Cu Cu Cu Cu Cu Cu Cu Cu Cu Cu Cu Cu Cu Cu Cu Cu Cu Cu Cu Cu Cu Cu Cu Cu Cu Cu Cu Cu Cu Cu Cu Cu Cu Cu Cu Cu Cu Cu Cu Cu Cu Cu Cu Cu Cu Cu Cu Cu Cu Cu Cu Cu Cu Cu Cu Cu Cu Cu Cu Cu Cu Cu Cu Cu Cu Cu Cu Cu Cu Cu Cu Cu Cu Cu Cu Cu Cu Cu Cu Cu Cu Cu Cu Cu Cu Cu Cu Cu Cu Cu Cu Cu Cu Cu Cu Cu Cu Cu Cu Cu Cu Cu Cu Cu Cu Cu Cu Cu Cu Cu Cu Cu Cu Cu Cu Cu Cu Cu Cu Cu Cu Cu Cu Cu Cu Cu Cu Cu Cu Cu Cu Cu Cu Cu Cu Cu Cu Cu Cu Cu Cu Cu Cu Cu Cu Cu Cu Cu Cu Cu Cu H", "lowest_form_A": [[1.26, 0.14, 0.59], [0.0, 2.31, 0.65], [1.26, 4.42, 1.07], [0.0, 6.72, 1.41], [1.26, 8.96, 1.5], [1.26, 3.03, 22.61], [0.0, 0.79, 22.69], [1.26, 10.34, 23.04], [0.0, 8.24, 23.46], [1.26, 6.07, 23.52], [3.79, 0.14, 0.59], [2.53, 2.31, 0.65], [3.79, 4.42, 1.07], [2.53, 6.72, 1.41], [3.79, 8.96, 1.5], [3.79, 3.03, 22.61], [2.53, 0.79, 22.69], [3.79, 10.34, 23.04], [2.53, 8.24, 23.46], [3.79, 6.07, 23.52], [6.32, 0.14, 0.59], [5.06, 2.31, 0.65], [6.32, 4.42, 1.07], [5.06, 6.72, 1.41], [6.32, 8.96, 1.5], [6.32, 3.03, 22.61], [5.06, 0.79, 22.69], [6.32, 10.34, 23.04], [5.06, 8.24, 23.46], [6.32, 6.07, 23.52], [8.85, 0.14, 0.59], [7.58, 2.31, 0.65], [8.85, 4.42, 1.07], [7.58, 6.72, 1.41], [8.85, 8.96, 1.5], [8.85, 3.03, 22.61], [7.58, 0.79, 22.69], [8.85, 10.34, 23.04], [7.58, 8.24, 23.46], [8.85, 6.07, 23.52], [0.0, 10.94, 2.36], [1.26, 1.31, 2.69], [-0.0, 3.45, 2.98], [1.26, 5.65, 3.3], [0.0, 7.88, 3.58], [1.26, 9.93, 4.19], [-0.0, 0.22, 4.6], [1.26, 2.4, 4.91], [-0.0, 4.58, 5.21], [1.26, 6.77, 5.52], [0.0, 8.88, 6.03], [1.26, 11.0, 6.53], [-0.0, 1.33, 6.82], [1.26, 3.51, 7.12], [0.0, 5.69, 7.44], [1.26, 7.84, 7.87], [-0.0, 9.89, 8.47], [1.26, 0.25, 8.72], [-0.01, 2.47, 9.04], [1.26, 4.61, 9.35], [-0.0, 6.82, 9.69], [1.26, 8.81, 10.55], [0.0, 11.06, 10.63], [1.27, 1.42, 10.89], [-0.02, 3.59, 11.42], [1.26, 5.78, 11.47], [1.26, 11.71, 12.64], [0.0, 9.54, 12.7], [1.26, 7.44, 13.13], [-0.01, 5.18, 13.49], [1.26, 2.97, 13.75], [-0.0, 0.9, 14.42], [1.26, 10.55, 14.75], [-0.0, 8.41, 15.04], [1.26, 6.22, 15.37], [-0.01, 4.02, 15.68], [1.26, 1.94, 16.23], [-0.0, 11.64, 16.66], [1.26, 9.46, 16.97], [-0.0, 7.28, 17.27], [1.26, 5.09, 17.6], [-0.0, 2.97, 18.08], [1.26, 0.86, 18.58], [0.0, 10.53, 18.89], [1.26, 8.35, 19.19], [-0.0, 6.17, 19.51], [1.26, 4.01, 19.93], [-0.0, 1.96, 20.53], [1.26, 11.59, 20.81], [0.0, 9.39, 21.12], [1.26, 7.24, 21.42], [0.0, 5.02, 21.75], [2.53, 10.94, 2.36], [3.79, 1.3, 2.69], [2.53, 3.45, 2.98], [3.79, 5.65, 3.3], [2.53, 7.88, 3.58], [3.79, 9.93, 4.18], [2.53, 0.22, 4.6], [3.79, 2.4, 4.91], [2.53, 4.58, 5.21], [3.79, 6.77, 5.52], [2.53, 8.88, 6.03], [3.79, 10.99, 6.52], [2.53, 1.33, 6.82], [3.8, 3.51, 7.13], [2.53, 5.69, 7.44], [3.79, 7.84, 7.87], [2.53, 9.89, 8.47], [3.79, 0.26, 8.74], [2.54, 2.47, 9.04], [3.79, 4.6, 9.36], [2.53, 6.82, 9.69], [3.79, 8.81, 10.55], [2.52, 11.05, 10.63], [3.82, 1.48, 10.95], [2.55, 3.6, 11.42], [3.79, 5.76, 11.47], [3.79, 11.7, 12.64], [2.53, 9.54, 12.7], [3.79, 7.44, 13.12], [2.53, 5.18, 13.49], [3.81, 2.93, 13.62], [2.53, 0.9, 14.42], [3.79, 10.55, 14.75], [2.53, 8.41, 15.04], [3.8, 6.23, 15.37], [2.54, 4.02, 15.68], [3.79, 1.93, 16.23], [2.53, 11.64, 16.66], [3.79, 9.46, 16.97], [2.53, 7.28, 17.27], [3.8, 5.09, 17.6], [2.53, 2.97, 18.08], [3.79, 0.86, 18.58], [2.53, 10.53, 18.89], [3.79, 8.35, 19.19], [2.53, 6.17, 19.51], [3.79, 4.01, 19.92], [2.53, 1.96, 20.53], [3.79, 11.59, 20.81], [2.53, 9.39, 21.12], [3.79, 7.24, 21.42], [2.53, 5.02, 21.75], [5.06, 10.94, 2.36], [6.32, 1.3, 2.7], [5.06, 3.45, 2.98], [6.32, 5.65, 3.29], [5.06, 7.87, 3.58], [6.32, 9.92, 4.18], [5.06, 0.22, 4.61], [6.32, 2.4, 4.92], [5.06, 4.58, 5.21], [6.32, 6.77, 5.52], [5.06, 8.88, 6.02], [6.32, 10.99, 6.51], [5.06, 1.33, 6.84], [6.32, 3.51, 7.13], [5.06, 5.69, 7.44], [6.32, 7.83, 7.87], [5.06, 9.88, 8.46], [6.32, 0.27, 8.75], [5.06, 2.47, 9.06], [6.32, 4.61, 9.36], [5.05, 6.82, 9.69], [6.32, 8.81, 10.55], [5.05, 11.05, 10.63], [6.32, 1.5, 10.98], [5.06, 3.6, 11.42], [6.32, 5.77, 11.47], [6.32, 11.68, 12.64], [5.06, 9.53, 12.7], [6.32, 7.44, 13.12], [5.06, 5.15, 13.48], [6.32, 2.91, 13.57], [5.05, 0.91, 14.41], [6.32, 10.55, 14.75], [5.06, 8.41, 15.04], [6.32, 6.22, 15.36], [5.06, 4.0, 15.66], [6.32, 1.93, 16.23], [5.06, 11.64, 16.67], [6.32, 9.46, 16.98], [5.06, 7.28, 17.27], [6.32, 5.09, 17.59], [5.06, 2.97, 18.08], [6.32, 0.86, 18.58], [5.06, 10.53, 18.9], [6.32, 8.35, 19.2], [5.06, 6.17, 19.5], [6.32, 4.01, 19.92], [5.06, 1.96, 20.53], [6.32, 11.59, 20.81], [5.06, 9.39, 21.12], [6.32, 7.24, 21.42], [5.06, 5.02, 21.75], [7.58, 10.94, 2.36], [8.85, 1.3, 2.69], [7.58, 3.45, 2.98], [8.85, 5.65, 3.3], [7.59, 7.87, 3.58], [8.85, 9.93, 4.18], [7.58, 0.22, 4.61], [8.85, 2.4, 4.91], [7.58, 4.58, 5.21], [8.85, 6.77, 5.52], [7.58, 8.88, 6.02], [8.85, 10.99, 6.52], [7.59, 1.33, 6.84], [8.85, 3.51, 7.13], [7.59, 5.69, 7.44], [8.85, 7.84, 7.87], [7.58, 9.88, 8.46], [8.85, 0.26, 8.74], [7.58, 2.47, 9.06], [8.85, 4.6, 9.36], [7.58, 6.82, 9.69], [8.85, 8.81, 10.55], [7.59, 11.05, 10.63], [8.83, 1.48, 10.95], [7.59, 3.6, 11.42], [8.85, 5.76, 11.47], [8.85, 11.7, 12.63], [7.59, 9.53, 12.7], [8.85, 7.44, 13.12], [7.58, 5.15, 13.48], [8.84, 2.93, 13.62], [7.59, 0.91, 14.41], [8.85, 10.55, 14.75], [7.58, 8.41, 15.04], [8.84, 6.23, 15.37], [7.58, 4.0, 15.66], [8.85, 1.93, 16.23], [7.58, 11.64, 16.67], [8.85, 9.46, 16.97], [7.58, 7.28, 17.27], [8.85, 5.09, 17.59], [7.58, 2.97, 18.08], [8.85, 0.86, 18.58], [7.59, 10.53, 18.9], [8.85, 8.35, 19.19], [7.58, 6.17, 19.5], [8.85, 4.01, 19.92], [7.58, 1.96, 20.53], [8.85, 11.59, 20.81], [7.58, 9.39, 21.12], [8.85, 7.24, 21.42], [7.58, 5.02, 21.75], [1.27, 2.65, 12.07]], "top_of_the_easiest_route_A": [[1.26, 0.14, 0.59], [0.0, 2.31, 0.65], [1.26, 4.42, 1.07], [0.0, 6.72, 1.41], [1.26, 8.96, 1.5], [1.26, 3.03, 22.61], [0.0, 0.79, 22.69], [1.26, 10.34, 23.04], [0.0, 8.24, 23.46], [1.26, 6.07, 23.52], [3.79, 0.14, 0.59], [2.53, 2.31, 0.65], [3.79, 4.42, 1.07], [2.53, 6.72, 1.41], [3.79, 8.96, 1.5], [3.79, 3.03, 22.61], [2.53, 0.79, 22.69], [3.79, 10.34, 23.04], [2.53, 8.24, 23.46], [3.79, 6.07, 23.52], [6.32, 0.14, 0.59], [5.06, 2.31, 0.65], [6.32, 4.42, 1.07], [5.06, 6.72, 1.41], [6.32, 8.96, 1.5], [6.32, 3.03, 22.61], [5.06, 0.79, 22.69], [6.32, 10.34, 23.04], [5.06, 8.24, 23.46], [6.32, 6.07, 23.52], [8.85, 0.14, 0.59], [7.58, 2.31, 0.65], [8.85, 4.42, 1.07], [7.58, 6.72, 1.41], [8.85, 8.96, 1.5], [8.85, 3.03, 22.61], [7.58, 0.79, 22.69], [8.85, 10.34, 23.04], [7.58, 8.24, 23.46], [8.85, 6.07, 23.52], [-0.0, 10.94, 2.36], [1.26, 1.3, 2.69], [-0.0, 3.45, 2.98], [1.26, 5.65, 3.3], [-0.0, 7.88, 3.58], [1.26, 9.93, 4.18], [-0.0, 0.22, 4.61], [1.26, 2.4, 4.91], [-0.0, 4.58, 5.21], [1.26, 6.78, 5.52], [-0.0, 8.88, 6.03], [1.26, 11.0, 6.53], [0.0, 1.33, 6.83], [1.27, 3.51, 7.12], [0.0, 5.69, 7.44], [1.26, 7.84, 7.87], [-0.0, 9.9, 8.47], [1.26, 0.26, 8.73], [-0.0, 2.47, 9.04], [1.26, 4.61, 9.36], [-0.0, 6.83, 9.69], [1.26, 8.81, 10.55], [0.0, 11.06, 10.63], [1.28, 1.45, 10.91], [-0.02, 3.61, 11.41], [1.26, 5.78, 11.47], [1.26, 11.71, 12.64], [-0.0, 9.54, 12.7], [1.26, 7.44, 13.12], [-0.0, 5.18, 13.49], [1.27, 2.97, 13.71], [-0.0, 0.89, 14.42], [1.26, 10.55, 14.75], [-0.0, 8.41, 15.04], [1.27, 6.22, 15.37], [-0.0, 4.01, 15.67], [1.26, 1.94, 16.23], [0.0, 11.64, 16.66], [1.26, 9.46, 16.97], [-0.0, 7.28, 17.27], [1.27, 5.09, 17.6], [0.0, 2.97, 18.08], [1.26, 0.86, 18.58], [0.0, 10.53, 18.89], [1.26, 8.35, 19.19], [-0.0, 6.17, 19.51], [1.26, 4.01, 19.93], [0.0, 1.96, 20.53], [1.26, 11.58, 20.81], [0.0, 9.38, 21.12], [1.26, 7.24, 21.42], [0.0, 5.02, 21.75], [2.53, 10.94, 2.36], [3.79, 1.3, 2.69], [2.53, 3.45, 2.98], [3.79, 5.65, 3.3], [2.53, 7.88, 3.58], [3.79, 9.93, 4.18], [2.53, 0.22, 4.61], [3.79, 2.4, 4.92], [2.53, 4.58, 5.21], [3.79, 6.77, 5.52], [2.53, 8.88, 6.03], [3.79, 10.99, 6.52], [2.53, 1.33, 6.83], [3.8, 3.52, 7.13], [2.53, 5.69, 7.44], [3.79, 7.84, 7.87], [2.53, 9.89, 8.47], [3.79, 0.26, 8.75], [2.54, 2.47, 9.05], [3.79, 4.61, 9.36], [2.53, 6.83, 9.69], [3.79, 8.81, 10.55], [2.52, 11.05, 10.63], [3.81, 1.5, 10.96], [2.53, 3.59, 11.43], [3.79, 5.77, 11.47], [3.79, 11.69, 12.64], [2.52, 9.53, 12.7], [3.79, 7.44, 13.12], [2.53, 5.17, 13.48], [3.8, 2.92, 13.6], [2.53, 0.9, 14.42], [3.79, 10.55, 14.75], [2.53, 8.41, 15.04], [3.8, 6.22, 15.36], [2.54, 4.01, 15.66], [3.79, 1.93, 16.23], [2.53, 11.64, 16.66], [3.79, 9.46, 16.97], [2.53, 7.28, 17.27], [3.8, 5.09, 17.59], [2.53, 2.97, 18.08], [3.79, 0.86, 18.58], [2.53, 10.53, 18.89], [3.79, 8.35, 19.19], [2.53, 6.17, 19.51], [3.79, 4.01, 19.92], [2.53, 1.95, 20.53], [3.79, 11.58, 20.81], [2.53, 9.38, 21.12], [3.79, 7.24, 21.42], [2.53, 5.02, 21.75], [5.06, 10.94, 2.36], [6.32, 1.3, 2.7], [5.06, 3.45, 2.98], [6.32, 5.65, 3.3], [5.06, 7.87, 3.58], [6.32, 9.93, 4.18], [5.06, 0.22, 4.61], [6.32, 2.4, 4.92], [5.06, 4.58, 5.21], [6.32, 6.77, 5.52], [5.06, 8.88, 6.02], [6.32, 10.99, 6.52], [5.06, 1.33, 6.84], [6.32, 3.52, 7.13], [5.06, 5.69, 7.44], [6.32, 7.84, 7.87], [5.06, 9.89, 8.46], [6.32, 0.27, 8.75], [5.06, 2.47, 9.06], [6.32, 4.61, 9.36], [5.05, 6.83, 9.69], [6.32, 8.81, 10.55], [5.05, 11.05, 10.63], [6.32, 1.5, 10.98], [5.05, 3.6, 11.42], [6.32, 5.77, 11.47], [6.32, 11.69, 12.64], [5.06, 9.53, 12.7], [6.32, 7.44, 13.13], [5.06, 5.15, 13.48], [6.32, 2.91, 13.57], [5.06, 0.91, 14.41], [6.32, 10.55, 14.75], [5.06, 8.41, 15.04], [6.32, 6.22, 15.36], [5.06, 4.0, 15.65], [6.32, 1.93, 16.23], [5.06, 11.64, 16.67], [6.32, 9.46, 16.97], [5.06, 7.28, 17.27], [6.32, 5.09, 17.59], [5.06, 2.97, 18.08], [6.32, 0.86, 18.58], [5.06, 10.53, 18.9], [6.32, 8.35, 19.19], [5.06, 6.17, 19.5], [6.32, 4.01, 19.92], [5.06, 1.96, 20.53], [6.32, 11.58, 20.81], [5.06, 9.38, 21.12], [6.32, 7.24, 21.42], [5.06, 5.02, 21.75], [7.58, 10.94, 2.36], [8.85, 1.3, 2.69], [7.58, 3.45, 2.98], [8.85, 5.65, 3.3], [7.58, 7.87, 3.58], [8.85, 9.93, 4.18], [7.58, 0.22, 4.61], [8.85, 2.4, 4.91], [7.58, 4.59, 5.21], [8.85, 6.77, 5.52], [7.58, 8.88, 6.02], [8.85, 11.0, 6.53], [7.59, 1.33, 6.84], [8.85, 3.52, 7.13], [7.59, 5.69, 7.44], [8.85, 7.84, 7.87], [7.58, 9.89, 8.46], [8.85, 0.26, 8.74], [7.58, 2.47, 9.06], [8.85, 4.61, 9.37], [7.58, 6.83, 9.69], [8.85, 8.82, 10.55], [7.59, 11.05, 10.63], [8.83, 1.48, 10.94], [7.58, 3.6, 11.42], [8.85, 5.77, 11.47], [8.85, 11.71, 12.64], [7.59, 9.54, 12.7], [8.85, 7.45, 13.12], [7.58, 5.15, 13.48], [8.84, 2.94, 13.64], [7.59, 0.91, 14.4], [8.85, 10.55, 14.75], [7.58, 8.41, 15.04], [8.84, 6.23, 15.37], [7.58, 4.0, 15.66], [8.85, 1.94, 16.23], [7.59, 11.64, 16.67], [8.85, 9.46, 16.97], [7.58, 7.28, 17.27], [8.85, 5.09, 17.59], [7.59, 2.97, 18.08], [8.85, 0.86, 18.58], [7.59, 10.53, 18.9], [8.85, 8.35, 19.19], [7.58, 6.17, 19.5], [8.85, 4.01, 19.92], [7.58, 1.96, 20.53], [8.85, 11.58, 20.81], [7.58, 9.38, 21.12], [8.85, 7.24, 21.42], [7.58, 5.02, 21.75], [0.76, 2.37, 12.22]]}, "run_times": ["search for forms and paths on the learned potential PET-MAD, 14 runs (108 to 249 atoms): 1 to 498 s each on 8 vCPUs (AMD EPYC, AMD EPYC 9755, Intel Xeon).", "search for forms and paths on the learned potential PET-MAD (249 atoms): 8,474 s on 16 vCPUs (AMD EPYC 9755).", "force constants on the learned potential PET-MAD, from which DFT's optimiser starts, 12 runs (248 to 249 atoms): 130 to 327 s each on 8 vCPUs (AMD EPYC 9755).", "r²SCAN relaxations of forms, paths and saddles in the DFT code, 17 runs (248 to 249 atoms): 13 to 100 s each on one H100.", "r²SCAN single point, with a search for lower electronic states, in the DFT code, 16 runs (108 to 249 atoms): 42 to 93 s each on one H100.", "PBEsol stresses of the perfect crystal, for its lattice, in the DFT code (1 atoms): 4 s on 16 vCPUs (AMD EPYC).", "PBEsol single point, with a search for lower electronic states, in the DFT code, 8 runs (108 to 249 atoms): 22 to 58 s each on one H100.", "RPBE stresses of the perfect crystal, for its lattice, in the DFT code (1 atoms): 5 s on 16 vCPUs (AMD EPYC).", "RPBE single point, with a search for lower electronic states, in the DFT code, 8 runs (108 to 249 atoms): 26 to 57 s each on one H100.", "r²SCAN single point, with a search for lower electronic states, in the DFT code (248 atoms): 1,188 s on 32 vCPUs (AMD EPYC).", "r²SCAN relaxations of forms, paths and saddles in the DFT code, 4 runs (108 to 109 atoms): 180 to 434 s each on 8 vCPUs (AMD EPYC, AMD EPYC 9755).", "r²SCAN single point, with a search for lower electronic states, in the DFT code, 4 runs (108 to 109 atoms): 494 to 592 s each on 16 vCPUs (AMD EPYC).", "PBEsol single point, with a search for lower electronic states, in the DFT code, 2 runs (109 atoms): 425 to 431 s each on 16 vCPUs (AMD EPYC 9755).", "RPBE single point, with a search for lower electronic states, in the DFT code, 2 runs (109 atoms): 459 to 917 s each on 16 vCPUs (Intel Xeon 6975P-C, Intel Xeon Platinum 8375C)."]}